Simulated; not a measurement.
{"formula": "BaCaMgSbP", "space_group": "Cmc2_1", "property": "Mössbauer parameters", "of": {"nucleus": "121Sb"}, "method": {"name": "r²SCAN+rVV10", "program": "dft", "known_error": "In our tests its isomer shifts missed 16 measured ones by 0.5 mm/s on average, and its quadrupole couplings missed 83 measured ones of various elements, three of them Sb's, by 10% in the median."}, "notes": ["The parameters are for atoms at rest. Velocities are for the γ ray of 37.13 keV. The coupling is eQVzz, for the ground level's tabulated quadrupole moment Q of −543 mb (Stone, IAEA, INDC(NDS)-0833, 2021).", "The isomer shift is against InSb, from the density at the nucleus by a straight line that is fitted to the measured shifts of 16 sites. In our tests that line put InSb itself at +0.47 mm/s, and not at zero. How well it ranks similar crystals hasn't been tested.", "Spin–orbit coupling is left out, which can move the gradients at and beside Sb. In our tests it moved some heavy elements' by next to nothing, and Bi's in Bi₂Se₃ by over half.", "The remaining notes are on the crystal's structure and ground state.", "Without spin–orbit coupling, a narrow gap in r²SCAN+rVV10 of a compound of Sb, Te, Hg or Tl can be too wide as well as too narrow."], "structure": {"cell": {"a": 4.514, "b": 17.364, "c": 7.668}, "sites": [["Ba", "4a", 0, 0.2166, 0], ["Ca", "4a", 0, 0.0333, 0.3654], ["Mg", "4a", 0, 0.4073, 0.1951], ["Sb", "4a", 0, 0.4344, 0.5741], ["P", "4a", 0, 0.1574, 0.6087]], "relaxed_in": "r²SCAN+rVV10", "starting_structure": "a calculated one from the Open Quantum Materials Database"}, "values": {"sites": {"Sb": {"isomer_shift_mm_per_s": 1.51, "quadrupole_coupling_mm_per_s": 4.29, "Vzz_1e21_V_per_m2": -9.79, "asymmetry": 0.42, "Vzz_axis": "along a"}}}, "ground_state": {"method": "r²SCAN+rVV10", "program": "dft", "energy_above_hull_meV_per_atom": 21, "magnetic_order": "none"}, "notes_on_the_results": {"notes": ["By Löwdin's projections, Sb's valence shell holds 1.59 s and 4.38 p electrons, of which the p orbital along the axis of Vzz holds 1.47 electrons, and the two across it 1.45 each on average. These counts move charge from anions to cations, so they compare only between sites with like neighbours, and to about 0.03 electron. In our tests an imbalance of under 0.2 electron followed the gradient poorly. In a few test crystals an s electron was worth about −19 mm/s of shift, and a p electron +1."]}, "run_times": {"this_property": ["r²SCAN+rVV10 single point with electric field gradients (10 atoms, 160 k-points): 24 s on 4 vCPUs (AMD EPYC).", "r²SCAN+rVV10 single point (10 atoms, 160 k-points): 32 s on 4 vCPUs (AMD EPYC).", "Together these used 3.7 vCPU-minutes."]}}